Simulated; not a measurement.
{"formula": "HfO2", "space_group": "C2/m", "property": "Bader charges", "method": {"name": "r²SCAN, with Bader's analysis of the density", "program": "our DFT code", "known_error": "In our tests on over 100 crystals, our DFT code's and VASP's mean charges of an element differed by 0.01 e in the median, and by about 0.3 e at most, in perchlorates, where our DFT code's match a calculation with all the electrons."}, "notes": ["Sites are numbered by element in the order of the structure's list, and are given only where an element's atoms differ by 0.05 e or more.", "A Bader charge is not an oxidation state: in a salt it's usually smaller, and in an alloy it also counts how the atoms share the space.", "Our own script averages the atoms' charges, and gives any maximum of the density on a bond between two like atoms of a non-metal or metalloid to those atoms.", "The values leave out spin–orbit coupling.", "The remaining notes are on the crystal's structure and ground state.", "The gap in r²SCAN is typically 20 to 30% too narrow, by our tests."], "structure": {"cell": {"a": 6.068, "b": 8.866, "c": 5.677, "beta": 121.26}, "sites": [["Hf", "2a", 0, 0, 0], ["Hf", "4h", 0, 0.1821, 0.5], ["O", "4i", 0.1762, 0, 0.7697], ["O", "8j", 0.2047, 0.1701, 0.2862]], "relaxed_in": "r²SCAN", "starting_structure": "a calculated one from the Alexandria database"}, "values": {"mean_charges_e": {"Hf": 2.71, "O": -1.36}, "charges_of_unlike_sites_e": {"Hf1": 2.75, "Hf2": 2.7}, "mean_basin_volumes_Å3": {"Hf": 10.4, "O": 16.6}}, "ground_state": {"method": "r²SCAN", "program": "our DFT code", "energy_above_hull_meV_per_atom": 121, "magnetic_order": "none"}, "notes_on_the_results": {"notes": ["The remaining notes are on the crystal's structure and ground state.", "The crystal lies 121 meV per atom above another structure of this formula, a measured one (COD 1528988) in space group P2_1/c."]}, "run_times": {"this_property": ["Our DFT code, r²SCAN single point with Bader charges (9 atoms, 288 k-points): 19 s on 4 vCPUs (AMD EPYC)."]}}